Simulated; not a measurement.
{"formula": "Tb6RhBr10", "space_group": "P-1", "property": "Bader charges", "method": {"name": "r²SCAN+rVV10, with Bader's analysis of the density", "program": "our DFT code", "known_error": "In our tests on ten compounds of lanthanides with 4f in the core, our DFT code's charge on the lanthanide was 0.03 to 0.08 e higher than VASP's, and no other element's differed by more."}, "notes": ["Sites are numbered by element in the order of the structure's list, and are given only where an element's atoms differ by 0.05 e or more.", "A Bader charge is not an oxidation state: in a salt it's usually smaller, and in an alloy it also counts how the atoms share the space.", "Our own script averages the atoms' charges, and gives any maximum of the density on a bond between two like atoms of a non-metal or metalloid to those atoms.", "The remaining notes are on the crystal's structure and ground state.", "Tb is calculated as trivalent, with its 4f electrons held in the core, so their moment and levels are left out. Its PAW file is pslibrary's, regenerated with an added f projector that was set by agreement with VASP.", "r²SCAN+rVV10 can choose the wrong magnetic order, or give one to a crystal that really has none."], "caution": "The crystal's structure or ground state is in some doubt; see the notes after the results.", "values": {"mean_charges_e": {"Tb": 1.7, "Rh": -2.78, "Br": -0.74}, "charges_of_unlike_sites_e": {"Br1": -0.75, "Br2": -0.74, "Br3": -0.75, "Br4": -0.7, "Br5": -0.78}, "mean_basin_volumes_Å3": {"Tb": 18.0, "Rh": 33.7, "Br": 37.8}}, "structure": {"cell": {"a": 7.252, "b": 8.997, "c": 9.107, "alpha": 108.92, "beta": 97.31, "gamma": 106.16}, "sites": [["Tb", "2i", 0.0263, 0.7013, 0.9079], ["Tb", "2i", 0.1248, 0.0439, 0.7459], ["Tb", "2i", 0.3749, 0.144, 0.1848], ["Rh", "1a", 0, 0, 0], ["Br", "2i", 0.0897, 0.3719, 0.821], ["Br", "2i", 0.1978, 0.7291, 0.639], ["Br", "2i", 0.2677, 0.0877, 0.4642], ["Br", "2i", 0.3676, 0.47, 0.2782], ["Br", "2i", 0.4483, 0.817, 0.0874]], "relaxed_in": "r²SCAN+rVV10", "starting_structure": "a calculated one from the Materials Project"}, "ground_state": {"method": "r²SCAN+rVV10", "program": "our DFT code", "energy_above_hull_meV_per_atom": 0, "magnetic_order_without_4f_moments": "ferromagnetic", "kind_of_order_is_decided_in_this_method": false}, "notes_on_the_results": {"notes": ["The remaining notes are on the crystal's structure and ground state.", "The magnetic order is undecided, since no order with opposed spins was tried.", "In r²SCAN+rVV10, a gap as narrow as this crystal's is often half the real one, or less."]}, "run_times": {"this_property": ["Our DFT code, r²SCAN+rVV10 single point with Bader charges (17 atoms, 80 k-points, spin-polarised): 93 s on 16 vCPUs (AMD EPYC)."]}}